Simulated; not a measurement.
{"film": "amorphous In–Ga–Zn oxide (In:Ga:Zn = 1:1:2)", "defect": "one or two trapped holes", "series": "Trapped holes in amorphous In–Ga–Zn oxide (In:Ga:Zn = 1:1:2), from site to site", "method": "Plane-wave PAW DFT in our DFT code, at the one k-point (¼, ¼, ¼) and at the film's own fixed lattice. r²SCAN found the structures, with the middle of a smooth cutoff at 330 eV in the searches and then at 540 eV. HSE06, DD-PBE0 and HISS are single points at those structures, at 510 eV. DD-PBE0 has 1/ε∞ = 0.28 of exact exchange, by the film's calculated ε∞, and HISS is a double range-separated hybrid. An even number of electrons was relaxed without spin, and then tested for a lower magnetic state in r²SCAN, but not in the hybrids. \"HSE06, relaxed\" is no single point, but has each structure converged again in HSE06. At each charge DFT relaxed starting structures about the site. Where a first round of those gave a form of the wanted sort, with an even number of electrons, a learned potential proposed more. The lowest form of that sort was taken, which needn't be the lowest in the cell. Where hops were searched, it then settled, step by step, into any lower minimum that it reaches with its charge kept, either over less than 0.2 eV or, if that minimum is no hop away, by a way no higher than its lowest hop. The film wasn't annealed about it. No atom comes or goes, and charge 0 is the perfect film. At +2 two O are bonded, as a peroxide. The first starts lay within about 3.5 Å of the chosen O, and were followed wherever they relaxed to. At +1 one hole is trapped, within 4.2 Å of the chosen O, and may lie on other atoms. A single hole counts as trapped if two atoms have at least 0.45 of its spin in r²SCAN, by Hirshfeld's moments. r²SCAN tends to spread a hole, and to distort the film too little about it. It may find none where a hybrid would, and the hybrids' single points may bind one too weakly. That, or a missed form, would make the correlation energy U too low. So a hole was also relaxed in HSE06 directly, with the metals pushed back from one O near the defect, and the spin set there. It began from r²SCAN's lowest minimum, or from the form with no hole, and r²SCAN's starts may include its result. In \"HSE06, relaxed\", levels and comparisons between sites take the lower of the two forms, unless that hole went over 4.2 Å away. Where it's over 0.1 eV the lower, those comparisons leave out the other methods' values that involve this charge, as a film's means always do. They leave out those values in every method where HSE06's hole didn't stay at the defect, and r²SCAN's lies over 0.2 eV above one that spread or went elsewhere. A formation energy has the Fermi level at the same method's conduction edge and has Kumagai and Oba's correction for a charge's images. A level (q/q′) is the Fermi level at which those charges' lowest forms tie. Unless they say otherwise, levels are counted from the same method's conduction edge in the perfect cell, with its atoms at rest, so a positive one is in the band. The valence edge is that cell's highest filled level, and a level under it means that the holes would rather be in the band. Two charges' forms may lie at different places, and what is calculated from both then includes the energy of that move. The edges are from a 2×2×2 mesh through Γ. Electrons that spread over more than a quarter of the atoms are the band's, and give no value. Atoms' charges and spins, lengths and harmonic wavenumbers are r²SCAN's, the last with all but the defect's own atoms held. A free energy adds the ideal gases, those atoms' modes and an O₂'s spin states, less the chosen O's three modes for each O of the film that those atoms include or replace, and no other change in the film's vibrations or edges. To see whether the glass itself had relaxed, each of r²SCAN's forms was undone and relaxed, which can miss a gain. A form one hop away wasn't, and may include one. It's the end of a hop that was recorded, and others may end lower. In, Ga and Zn count as bonded to O, F or N within 2.65, 2.35 and 2.5 Å, and to Cl within 0.35 more. Two anions are bonded within 2.1 Å, or 2.3 with Cl. A metal's count of O leaves out an added O₂. Its bond to O is broken or made if it passes that length by 0.15 Å on both sides. Coordinates are in Å from the middle of the defect's anions, or from the O that has most of a lone hole, as are a form's distances to the chosen site and to other forms. The film's change leaves out any atom that is added or taken out, with its bonds.", "film's_making": "The film is modelled by 8 cubic, periodic and stoichiometric cells of 162 atoms, with no surface and no hydrogen of their own. A learned potential cooled each from a melt, at 30 K/ps from 1,900 to 700 K, at no pressure. Most compositions were cooled more slowly, but those like this one then tend to crystallise. r²SCAN relaxed the cells to zero pressure, though a cube keeps a shear stress of about 1 GPa, and aged them: it put a vacancy (neutral, and +2) or a proton at each O, or a hydride beside each metal atom, relaxed, undid that and relaxed again, and kept any form that was over 0.04 eV lower with no O–O or metal–metal bond. A wider search can still find lower ones. A sputtered or ALD film isn't made so, and its structure may differ.", "known_errors": "At 30 sites of ten such defects in three compositions, r²SCAN's search was repeated with up to twice the starts and other random shakes. Of their 55 forms, 51 kept their energy within 0.05 eV. The other four differed by 0.3 to 0.5 eV (20 to 35% of r²SCAN's mean gap), two each way, so a search can miss a lower form. In cells four times as large, relaxed again in r²SCAN at the lower cutoff and with no new search, 55 formation energies moved by 0.13 eV, and 39 levels by 0.12 (root mean squares; both about 9% of that gap). Those of charged added O, of two holes and of two trapped electrons moved by up to 0.5. One lone hole spread further there. At the same structures, 16 r²SCAN levels differed in VASP by 0.04 eV, and 47 formation energies by 0.08 (root mean squares; 3 and 6% of that gap). From each method's conduction edge, 27 two-electron levels of added O, and of N, F or Cl in an O's place, lay on average 0.60 eV higher in r²SCAN than in the RPA with G₀W₀'s edge, and 0.42 higher in HSE06 (20 and 14% of G₀W₀'s gap). DD-PBE0's and HISS's differed from the RPA's by 2 and 4% of it (root mean squares).", "lab_check": "No energy or level of this defect in an amorphous film was compared with a measurement, so those and their trends with composition are unchecked. We found no sound measured energy of a peroxide of In, Ga or Zn. In crystals, the enthalpies of making Li₂O₂, SrO₂ and BaO₂ from their metals' oxides and O₂ were compared with measured ones, at 298 K and with r²SCAN's harmonic modes. HSE06's were too high by 0.29 eV for each added O (a root mean square; 49% of their size), which misses our bar of 0.2 eV, DD-PBE0's by 49%, HISS's by 41% and r²SCAN's by 27%. HSE06's changes between metals were off by 17% of the measured changes, within our bar of 50%. In crystalline β-Ga₂O₃ a spin resonance is put down to a hole that traps itself on one O, though that is disputed. r²SCAN's search found none there, which is a miss. HSE06's direct relaxation was added after that, and so doesn't count, but traps one, with its level 0.14 eV (3% of the gap) over the valence edge. HSE06's gap of amorphous InGaZnO₄ is 21% under measured ones, and DD-PBE0's and HISS's are 8 to 9% over.", "cell": {"atoms": "In18 Ga18 Zn36 O90", "side_Å": 12.61, "film's_density_g/cm³": 5.67}, "site": "cell 3, site 112, an O that was chosen for having the largest share of its cell's highest filled level in r²SCAN", "that_O_in_the_perfect_film": {"its_metals_(and_how_many_O_each_has)": "Ga at 1.84 Å (5 O), Zn at 1.91 Å (4 O), Zn at 1.97 Å (4 O)", "Bader_charge_e": -1.27, "electron's_potential_energy_over_the_mean_at_O_eV": 0.7, "atoms_within_3.5_Å_of_it_xyz": "O 0.00 0.00 0.00; Ga -1.49 0.35 1.01; Zn -0.11 -0.97 -1.64; Zn 1.59 0.91 0.72; O -1.99 -1.78 0.86; O 0.89 1.59 -2.29; O -1.56 2.25 1.20; O 1.85 -0.26 2.35; O -1.11 -0.09 2.83; O -2.09 1.67 -1.55; Zn 2.44 0.31 -2.00; O -0.22 -2.90 -1.32; O 3.24 0.16 -0.21; Ga -0.82 1.35 -2.86; Zn 1.53 -2.19 2.03; O 1.63 -1.33 -2.65; O 1.58 2.81 1.04"}, "cell's_gap_eV": {"r²SCAN": 1.29, "HSE06": 2.4, "DD-PBE0": 3.38, "HISS": 3.33, "HSE06, relaxed": 2.46}, "calculated_static_permittivity_in_the_correction": 11.5, "charges": [{"charge": "+2", "starting_structures": "52, of which 2 shared their charge with a band, or had no bond to hold it", "it_is": "a peroxide ion", "bonds": ["O–O at 1.492 Å"], "its_anions": [{"atom": "O", "its_metals_(and_how_many_O_each_has)": "Ga at 1.89 Å (4 O), Zn at 2.08 Å (4 O)", "Bader_charge_e": -0.67}, {"atom": "O", "its_metals_(and_how_many_O_each_has)": "Zn at 2.15 Å (5 O), In at 2.17 Å (5 O), In at 2.37 Å (5 O)", "Bader_charge_e": -0.72}], "from_the_chosen_site_Å": 1.95, "film's_change": {"furthest_move": "O by 1.25 Å", "move_over_0.5_Å": "2 O and 1 Zn", "bonds_broken": "1 Ga–O and 1 Zn–O", "bonds_made": "2 Ga–O and 1 Zn–O"}, "atoms_within_3.5_Å_xyz": "O 0.46 0.52 -0.27; O -0.46 -0.52 0.27; Ga -0.25 1.96 0.72; Zn 1.06 0.06 -2.22; Zn -2.52 -0.17 -0.25; In 0.29 -2.54 -0.01; O 0.31 1.24 2.40; O 1.23 -1.79 -1.74; In -1.03 -0.34 2.57; O -2.11 1.74 0.92; O -2.54 -1.97 -1.03; O -0.70 2.94 -1.61; O 2.14 -2.47 1.05; O -2.93 -0.73 1.72", "its_own_atoms'_wavenumbers_cm⁻¹": [841, 598, 459, 311, 250, 201], "formation_energy_eV": {"r²SCAN": 3.11, "HSE06": 3.48, "DD-PBE0": 4.32, "HISS": 4.41, "HSE06, relaxed": 3.57}, "of_which_the_images'_correction_in_r²SCAN_eV": 0.48}, {"charge": "+1", "starting_structures": "11", "atoms_with_at_least_0.1_of_the_hole's_spin": [{"atom": "O", "its_metals_(and_how_many_O_each_has)": "Ga at 1.88 Å (5 O), Zn at 1.95 Å (4 O), Zn at 2.03 Å (4 O)", "Bader_charge_e": -1.09, "spin": 0.32}, {"atom": "O", "its_metals_(and_how_many_O_each_has)": "Ga at 1.86 Å (4 O), Zn at 1.91 Å (4 O), Zn at 2.09 Å (4 O)", "Bader_charge_e": -1.16, "spin": 0.24, "from_the_first_Å": 2.68}], "from_the_chosen_site_Å": 0.13, "film's_change": {"furthest_move": "O by 0.15 Å"}, "atoms_within_3.5_Å_xyz": "O 0.00 0.00 0.00; Ga -1.52 0.32 1.07; Zn -0.13 -1.11 -1.60; Zn 1.66 0.83 0.84; O 0.84 1.47 -2.08; O -1.92 -1.81 0.89; O -2.10 1.57 -1.41; O -1.56 2.20 1.28; O -1.07 -0.15 2.87; O 1.87 -0.36 2.42; Zn 2.48 0.17 -1.90; Ga -0.88 1.25 -2.75; O -0.19 -3.00 -1.24; O 3.26 0.07 -0.12; O 1.58 2.72 1.08; O 1.63 -1.43 -2.56; O -1.06 -0.52 -3.26", "formation_energy_eV": {"r²SCAN": 1.4, "HSE06": 2.09, "DD-PBE0": 2.58, "HISS": 2.71, "HSE06, relaxed": 1.97}, "of_which_the_images'_correction_in_r²SCAN_eV": 0.11, "the_hole_as_it_relaxed_in_HSE06_directly,_with_that_method's_lengths_and_spins": {"atoms_with_at_least_0.1_of_the_hole's_spin": [{"atom": "O", "its_metals_(and_how_many_O_each_has)": "Ga at 1.96 Å (5 O), Zn at 2.03 Å (4 O), Zn at 2.18 Å (4 O)", "spin": 0.75}, {"atom": "O", "its_metals_(and_how_many_O_each_has)": "Ga at 1.84 Å (4 O), Zn at 1.94 Å (4 O), Zn at 2.09 Å (4 O)", "spin": 0.15, "from_the_first_Å": 2.55}], "from_the_chosen_site_Å": 0.13, "from_the_other_charges'_forms_Å": {"+2": 2.0}, "film's_change": {"furthest_move": "O by 0.28 Å"}, "formation_energy_eV": {"HSE06, relaxed": 1.97}}}], "between_the_charges'_forms_in_r²SCAN_Å": {"+2 and +1": 2.0}, "levels_from_the_conduction_edge_eV": {"(+2/0)": {"r²SCAN": -1.56, "HSE06": -1.74, "DD-PBE0": -2.16, "HISS": -2.2, "HSE06, relaxed": -1.78}, "(+2/+1)": {"r²SCAN": -1.71, "HSE06": -1.38, "DD-PBE0": -1.74, "HISS": -1.7, "HSE06, relaxed": -1.6}, "(+1/0)": {"r²SCAN": -1.4, "HSE06": -2.09, "DD-PBE0": -2.58, "HISS": -2.71, "HSE06, relaxed": -1.97}}, "those_levels_over_the_valence_edge_eV": {"(+2/0)": {"r²SCAN": -0.27, "HSE06": 0.66, "DD-PBE0": 1.22, "HISS": 1.12, "HSE06, relaxed": 0.67}, "(+2/+1)": {"r²SCAN": -0.43, "HSE06": 1.02, "DD-PBE0": 1.64, "HISS": 1.63, "HSE06, relaxed": 0.86}, "(+1/0)": {"r²SCAN": -0.11, "HSE06": 0.3, "DD-PBE0": 0.8, "HISS": 0.62, "HSE06, relaxed": 0.49}}, "correlation_energy_U,_the_second_electron's_level_less_the_first's_eV": {"r²SCAN": 0.32, "HSE06": -0.71, "DD-PBE0": -0.84, "HISS": -1.01, "HSE06, relaxed": -0.37}, "repeats": [{"method": "r²SCAN in VASP 6.6.1, with its usual PAW potentials (In_d, Ga_d, Zn and O), at 600 eV and at the same k-point and structures. Where a filled level lies within 0.5 eV of the conduction edge, the lower of a singlet and a triplet is taken. A charged cell's PBEsol start warns of BRMIX, as it begins from neutral atoms. The gases, the alignment, the gap and the edge are VASP's own, the last two from a run at Γ alone.", "cell's_gap_eV": 1.25, "formation_energy_by_charge_eV": {"+2": 3.13}}], "notes": ["In r²SCAN the level (+2/0) is under the valence edge, so that charge's holes would rather be in the band.", "In r²SCAN the level (+2/+1) is under the valence edge, so that charge's holes would rather be in the band.", "In r²SCAN the level (+1/0) is under the valence edge, so that charge's holes would rather be in the band."], "note_on_the_runs": "A run of rough relaxations has up to four, with the time of all and the steps of the longest.", "run_times": ["rough r²SCAN relaxations of a search, in our DFT code, 27 runs (162 atoms): 62 to 1,866 s each on 4 vCPUs (AMD EPYC, Intel Xeon).", "relaxations with a learned potential, and not DFT (162 atoms): 6 s on one shared H100.", "r²SCAN relaxation and single point, in our DFT code, 3 runs (162 atoms): 172 to 501 s each on 8 vCPUs (AMD EPYC, Intel Xeon).", "single points in HSE06, DD-PBE0, HISS, with the search for lower states, in our DFT code, 2 runs (162 atoms): 52 to 130 s each on one H100.", "HSE06 relaxation and single point, in our DFT code, 3 runs (162 atoms): 25 to 61 s each on one H100.", "r²SCAN force constants by finite differences, in our DFT code, 2 runs (162 atoms): 484 to 677 s each on 8 vCPUs (Intel Xeon).", "rough r²SCAN relaxations of a search, in our DFT code (162 atoms): 47 s on 8 vCPUs (AMD EPYC).", "single points in HSE06, DD-PBE0, HISS, with the search for lower states, in our DFT code (162 atoms): 48 s on one H200.", "HSE06 relaxation and single point, in our DFT code (162 atoms): 26 s on one H200.", "single points in r²SCAN, HSE06, DD-PBE0, HISS, with the search for lower states, in our DFT code (162 atoms): 102 s on one H200.", "single points in HSE06, with the search for lower states, in our DFT code (162 atoms): 33 s on one H200."]}